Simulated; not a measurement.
{"formula": "Ti2MnCu", "space_group": "P4/mmm", "property": "Bader charges", "method": {"name": "r²SCAN, with Bader's analysis of the density", "program": "our DFT code", "known_error": "In our tests on over 100 crystals, our DFT code's and VASP's mean charges of an element differed by 0.01 e in the median, and by about 0.3 e at most, in perchlorates, where our DFT code's match a calculation with all the electrons."}, "notes": ["A Bader charge is not an oxidation state: in a salt it's usually smaller, and in an alloy it also counts how the atoms share the space.", "Our own script averages the atoms' charges, and gives any maximum of the density on a bond between two like atoms of a non-metal or metalloid to those atoms.", "Electrons between the atoms, as in an electride, count as an atom's unless the density has a maximum there."], "caution": "The crystal's structure or ground state is in some doubt; see the notes after the results.", "values": {"mean_charges_e": {"Ti": 1.22, "Mn": -1.27, "Cu": -1.18}, "mean_basin_volumes_Å3": {"Ti": 10.3, "Mn": 16.6, "Cu": 17.2}}, "structure": {"cell": {"a": 3.023, "c": 5.959}, "sites": [["Ti", "2g", 0, 0, 0.2349], ["Mn", "1c", 0.5, 0.5, 0], ["Cu", "1d", 0.5, 0.5, 0.5]], "relaxed_in": "r²SCAN", "starting_structure": "a calculated one from the Open Quantum Materials Database"}, "ground_state": {"method": "r²SCAN", "program": "our DFT code", "energy_above_hull_meV_per_atom": 15, "magnetic_order": "none"}, "notes_on_the_results": {"notes": ["The remaining notes are on the crystal's structure and ground state.", "Learned potentials relaxed some other structures of this formula and put them higher, and DFT didn't calculate them, so one may still be lower."]}, "run_times": {"this_property": ["Our DFT code, r²SCAN single point with Bader charges (4 atoms, 3,872 k-points): 29 s on 4 vCPUs (AMD EPYC)."]}}